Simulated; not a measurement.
{"formula": "Hf4Co2Ga5", "space_group": "P2/m", "property": "Bader charges", "method": {"name": "r²SCAN, with Bader's analysis of the density", "program": "our DFT code", "known_error": "In our tests on over 100 crystals, our DFT code's and VASP's mean charges of an element differed by 0.01 e in the median, and by about 0.3 e at most, in perchlorates, where our DFT code's match a calculation with all the electrons."}, "notes": ["Sites are numbered by element in the order of the structure's list, and are given only where an element's atoms differ by 0.05 e or more.", "A Bader charge is not an oxidation state: in a salt it's usually smaller, and in an alloy it also counts how the atoms share the space.", "Our own script averages the atoms' charges, and gives any maximum of the density on a bond between two like atoms of a non-metal or metalloid to those atoms.", "Electrons between the atoms, as in an electride, count as an atom's unless the density has a maximum there.", "The values leave out spin–orbit coupling.", "The remaining notes are on the crystal's structure and ground state.", "r²SCAN puts the magnetic metals Cr, Fe and Co too low in energy beside many of their compounds, so one that has been made can seem unstable, most of all where that element is among its competing phases.", "r²SCAN can give a metal moments that are too large, or that the real one lacks, and can choose the wrong order."], "values": {"mean_charges_e": {"Hf": 1.4, "Co": -1.26, "Ga": -0.62}, "charges_of_unlike_sites_e": {"Hf1": 1.45, "Hf2": 1.36}, "mean_basin_volumes_Å3": {"Hf": 14.6, "Co": 15.5, "Ga": 19.1}}, "structure": {"cell": {"a": 6.779, "b": 3.162, "c": 8.643, "beta": 94.37}, "sites": [["Hf", "2m", 0.2676, 0, 0.5559], ["Hf", "2m", 0.3291, 0, 0.1325], ["Co", "2n", 0.429, 0.5, 0.3586], ["Ga", "1b", 0, 0.5, 0], ["Ga", "2n", 0.0519, 0.5, 0.3115], ["Ga", "2n", 0.3203, 0.5, 0.8449]], "relaxed_in": "r²SCAN", "starting_structure": "a calculated one from the Alexandria database"}, "ground_state": {"method": "r²SCAN", "program": "our DFT code", "energy_above_hull_meV_per_atom": 86, "magnetic_order": "antiferromagnetic"}, "run_times": {"this_property": ["Our DFT code, r²SCAN single point with Bader charges (22 atoms, 256 k-points, spin-polarised): 3.3 min on 16 vCPUs (Intel Xeon)."]}}